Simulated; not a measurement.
{"formula": "Ca3In2Si3O12", "space_group": "Ia-3d", "property": "point defect", "of": {"defect": "Co on In's site"}, "method": {"name": "HSE06 supercell at one k-point, with the atoms held where r²SCAN left them after a search in PBEsol, and corrected for its size", "program": "VASP 6.6.1, with our DFT code for the band gap and the permittivities, and pydefect 0.10.1 for the correction", "known_error": "Twelve levels of V to Ni in five semiconductors, none an oxide or halide, lay 0.2 eV too near the valence band on average and up to 0.75."}, "notes": ["An electron that might trap itself beside it wasn't sought. Only the nearest neighbours are listed, so longer bonds may be left out.", "The remaining notes are on the crystal's structure and ground state.", "The gap in r²SCAN is typically 20 to 30% too narrow, by our tests."], "caution": "Some of these results are doubtful; see the notes after them.", "structure": {"cell": {"a": 12.331}, "sites": [["Ca", "24c", 0.125, 0, 0.25], ["In", "16a", 0, 0, 0], ["Si", "24d", 0.375, 0, 0.25], ["O", "96h", 0.0404, 0.0528, 0.6611]], "relaxed_in": "r²SCAN", "starting_structure": "a calculated one from the Materials Project"}, "values": {"host_band_gap_eV": 5.66, "stable_charges": [1, 0, -1], "further_charges_may_be_stable": true, "transition_levels": [{"charges": "+1/0", "above_valence_band_eV": 0.47, "below_conduction_band_eV": 5.19}, {"charges": "0/-1", "above_valence_band_eV": 2.39, "below_conduction_band_eV": 3.28}]}, "ground_state": {"method": "r²SCAN", "program": "our DFT code", "energy_above_hull_meV_per_atom": 0, "magnetic_order": "none"}, "notes_on_the_results": {"notes": ["Charges from +4 to −2 were calculated, in a supercell of 80 atoms whose images lie 10.7 Å apart. There, at one mean-value k-point, away from Γ, VASP relaxed 35 defect structures with PBEsol, and then, with r²SCAN, the best at each charge that the defect held. A relaxation stops, often at its first step in the second functional, once it is predicted to gain under 4 meV more in the first or 8 meV in the second, and that gain is counted. One that runs out of steps may have up to 50 meV left. The size correction (after Kumagai and Oba) uses a static permittivity of 9.6.", "VASP then ran HSE06 on six of the defect's structures and on the perfect cell, with the atoms held. Those are the states that were stable in r²SCAN or might become so, with any other spin that lay lowest in PBEsol but that neither of the two could hold, and the hybrid hasn't tested any other charge. The valence-band top is the perfect cell's highest level, moved by r²SCAN's step from its k-point to the true top, and the gap of 5.7 eV is HSE06's by our DFT code.", "The study in r²SCAN has these doubts. At a charge of +2, but for the move of the valence-band top to HSE06's, holes are bound hardly more deeply than in the perfect crystal, if at all, and may lie on the host. So that charge isn't counted. Whether a charge more positive than +1 is stable isn't known, since that turns on an energy that this method can't give. The hybrid ran only on its structures, so a level beside a charge of +2 isn't settled here either.", "As the Fermi level rises through the gap, the defect's charge goes from +1 to 0, then −1. (+1/0) lies 0.47 eV above the valence-band top and 5.19 eV below the conduction-band bottom. (0/−1) lies 2.39 eV above the valence-band top and 3.28 eV below the conduction-band bottom.", "Counting from the valence-band top, the study from r²SCAN's energies, in the same gap, has (+2/+1) at 0.52 eV; (+1/0) at 1.34 eV; (0/−1) at 2.88 eV. Not all of that study's levels are settled.", "At a charge of 0, with four unpaired electrons and 82% of the atoms' spin on one Co, it has 6 O at 2.04 Å, where In had 6 O at 2.15 Å. At a charge of −1, with three unpaired electrons and 93% of the atoms' spin on one Co, it has 6 O at 2.12 Å, where In had 6 O at 2.15 Å. At a charge of +1, with one unpaired electron and 80% of the atoms' spin on one Co, it has 6 O at 1.92 to 1.95 Å, where In had 6 O at 2.15 Å.", "At a charge of +4 the run of a structure that isn't among the stable ones in r²SCAN didn't finish soundly, and is left out.", "At a charge of −2 at least one starting structure didn't settle, or rearranged the whole cell, and is left out. Where Co has a partly filled d or f shell, its levels are less sure, since its structures and spins come from semilocal functionals, and a hybrid too can misplace such a shell.", "In r²SCAN another spin lay about as low at a charge of 0. The hybrid may not have been run with that spin, so such a charge may be more stable than it seems here.", "HSE06 often makes so wide a gap too narrow, by a few tenths of an eV or, in the widest, by over 2 eV, so levels may lie further from one edge or both than is given, and one just inside the true gap may be missed."]}, "run_times": {"this_property": ["Our DFT code, r²SCAN single point (80 atoms, 3×3×3 k-mesh): 11 s on 16 vCPUs (AMD EPYC).", "Our DFT code, HSE06 single point (80 atoms, 2×2×2 k-mesh): 2.9 min on 32 vCPUs (AMD EPYC).", "Our DFT code, r²SCAN single point with band energies (80 atoms, 3×3×3 k-mesh, bands at 4 k-points): 12 s on 16 vCPUs (AMD EPYC).", "Our DFT code, r²SCAN DFPT Γ-point phonons, permittivity and Born charges with their ground state (80 atoms, 3×3×3 k-mesh, further k-points of its own for the field's response): 5.4 min on 16 vCPUs (AMD EPYC).", "pydefect, finite-size charge corrections, 43 runs: 2 to 3 s each on 4 vCPUs (AMD EPYC), summing to 1.7 min.", "Its runs, timed or not, include those on the perfect crystal, and the semilocal search for the defect's structures."]}}